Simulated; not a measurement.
{"formula": "LiAgZn2F8", "space_group": "Cmmm", "property": "relaxed structure and formation energy", "method": {"name": "r²SCAN", "program": "dft", "known_error": "On oxides and halides in our tests, it missed measured formation enthalpies by 0.07 eV per atom and volumes by 1% on average. Its competing phases and elements may have used any of our builds. Put on one zero, their energies agreed within 0.13 meV per atom in nine of ten, but about one magnetic run in fifty ended in another state."}, "notes": ["A learned potential took the relaxation's first steps, and DFT finished it. No distortion of lower symmetry was looked for, except any that an order of spins or orbitals brings, so the crystal may be unstable against one.", "The hull is built from a list of measured and predicted phases of these elements, in the same method. Most of those were relaxed by a learned potential and then loosely by DFT, which in a few left the potential's cell as it was.", "In our tests the cohesive energies of 22 transition metals missed by 0.4 eV per atom on average, and a compound carries its elements' errors in proportion.", "A label such as F1 counts that element's sites, in the structure's order.", "The formation energy is relative to bcc Li, fcc Ag, hcp Zn and F₂ molecules.", "Our list of phases has no other structure of this formula, so none was compared."], "caution": "Some of these results are doubtful; see the notes after them.", "values": {"formation_energy_eV_per_atom": -2.185, "energy_above_hull_meV_per_atom": 54, "cohesive_energy_eV_per_atom": 3.39, "band_gap_eV": 0.18, "gap_is_direct": false, "least_direct_gap_eV": 0.21, "density_g_per_cm3": 4.45, "volume_Å3_per_atom": 12.36, "magnetic_order": "none", "dimensions_of_bonding": 3, "is_polar": false, "nearest_neighbours_Å": {"Ag–F": 1.97, "Zn–F": 1.98, "Li–F": 2.01}, "neighbours": {"Li": "6 F (4 at 2.01 and 2 at 2.29 Å) [LiF₆ octahedron, uneven bonds, angles 81 to 99°]", "Ag": "6 F (4 at 1.97 and 2 at 2.36 Å) [AgF₆ octahedron, uneven bonds, angles 83 to 97°]", "Zn": "6 F (2 at 1.98, 2 at 1.99 and 2 at 2.11 Å) [ZnF₆ octahedron, angles 79 to 99°]", "F1": "2 Zn at 1.99 Å (96° apart) and 1 Li at 2.29 Å", "F2": "2 Zn at 1.98 Å (101° apart) and 1 Ag at 2.36 Å", "F3": "1 Ag at 1.97 Å, 1 Li at 2.01 Å and 1 Zn at 2.11 Å"}, "shortest_distances_of_other_pairs_Å": {"Zn–Zn": 2.95, "Li–Ag": 3.01, "Li–Zn": 3.71, "Ag–Zn": 3.74}, "lowest_mixture_of_other_formulas": [{"formula": "ZnF2", "space_group": "P4_2/mnm", "share_of_atoms": 0.5, "formation_energy_eV_per_atom": -2.591, "structure_is_from": "the Materials Project"}, {"formula": "LiAgF4", "space_group": "C2/c", "share_of_atoms": 0.5, "formation_energy_eV_per_atom": -1.888, "structure_is_from": "the Materials Project"}], "energy_above_that_mixture_meV_per_atom": 54}, "structure": {"cell": {"a": 6.814, "b": 7.24, "c": 6.011}, "sites": [["Li", "2a", 0, 0, 0], ["Ag", "2d", 0, 0, 0.5], ["Zn", "4l", 0, 0.5, 0.245], ["F", "4i", 0, 0.3159, 0], ["F", "4j", 0, 0.3266, 0.5], ["F", "8o", 0.1908, 0, 0.2547]], "relaxed_in": "r²SCAN", "before_relaxation": {"source": "a calculated one from the Alexandria database", "space_group": "Cmmm", "cell": {"a": 6.814, "b": 6.883, "c": 6.382}, "sites": [["Li", "2a", 0, 0, 0], ["Ag", "2d", 0, 0, 0.5], ["Zn", "4l", 0, 0.5, 0.2363], ["F", "4i", 0, 0.3042, 0], ["F", "4j", 0, 0.3146, 0.5], ["F", "8o", 0.2017, 0, 0.2474]]}}, "notes_on_the_results": {"notes": ["With a gap as narrow as this crystal's, r²SCAN can put the wrong valley lowest, as it does in Ge.", "Through its 6 F, Li shares edges with 2 Ag, and corners with 8 Zn. Through its 6 F, Ag shares edges with 2 Li, and corners with 8 Zn. Through its 6 F, Zn shares edges with 2 Zn, and corners with 4 Li and 4 Ag.", "No lower state came from starting with parallel or opposed spins.", "The band gap is indirect, from a point near k = (0, 0.47, 0.5) to the zone-boundary point k = (0, 0, 0.5). The least direct gap lies at a point near k = (0, 0.46, 0.5). Here k is in the reciprocal axes of the conventional cell.", "In r²SCAN, a gap as narrow as this crystal's is often half the real one, or less."]}, "run_times": {"relaxation_and_ground_state": ["The learned potential PET-MAD, first guess at the structure, which DFT may not use (12 atoms): 13 s on 4 vCPUs (AMD EPYC).", "r²SCAN single point, 10 runs: from 9 s (12 atoms, 96 k-points, light settings) to 31 s (24 atoms, 48 k-points, spin-polarised, light settings) on 4 vCPUs (Intel Xeon), summing to 3.4 min.", "r²SCAN single point, 2 runs (24 atoms, spin-polarised, light settings): 9 s (48 k-points) and 11 s (54 k-points) on 16 vCPUs.", "r²SCAN relaxation (12 atoms, 128 k-points, 6 steps): 27 s on 4 vCPUs (Intel Xeon).", "r²SCAN single point with band energies (12 atoms, 150 k-points, bands at 144 k-points): 11 s on 16 vCPUs (Intel Xeon).", "r²SCAN single point with band energies (12 atoms, 150 k-points, bands at 19 k-points): 16 s on 4 vCPUs (Intel Xeon).", "Together these used 26 vCPU-minutes."]}}